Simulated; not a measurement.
{"material": "amorphous Al₂Zn₂O₅ on GaN", "family": "amorphous insulators on GaN and silicon carbide", "design": {"channel": "GaN", "host": "Zn", "guest": "Al", "share": 0.5, "nitrogen": 0}, "what": "one periodic stack of amorphous Al₂Zn₂O₅ and GaN(0001), with two interfaces", "formula": "Al30Ga120Zn30H18N120O84", "method": "Quenched from the melt with the learned potential PET-MAD, and partly relaxed in r²SCAN with the channel's inner planes held. The barriers use this stack's line-up, HSE06 edges for the channel, and dielectric-dependent PBE0 edges for the vibrating glass. The channel is two mirrored halves, whose backs are capped with hydrogen and face each other across a gap.", "check_against_measurements": {"summary": "Barriers for holes were compared with 18 photoemission values from three groups, mostly of simple oxides on GaN. A change of insulator within one group's values was 0.63 eV off, against 1.03 eV for predicting no change, but among the metal oxides alone it was hardly better than predicting no change. Barriers for electrons failed the same check (1.6 eV off, no better than no change), and oxynitrides, the interface's own dipole and the other properties are unchecked.", "properties": {"barrier for holes": {"bar": "missed, with an error in a change of 0.63 eV, where 0.5 was allowed and predicting no change gives 1.03", "least_change_taken_as_resolved": "0.65 eV"}}, "failed": {"barrier for electrons": "an error in a change of 1.63 eV, against a bar of 0.50 and 1.60 for predicting no change"}}, "known_limit": "Against 12 measured cases on GaN and SiC, ten of this method's conduction edges were within about 0.8 eV, as often high as low. MgO's was about 3 eV too low, and that of an oxide of Al and Ti 1.5 eV too high. So a change in the barrier for electrons between insulators was no better than predicting none.", "caveats": ["By our own rule, a cell is partly crystallised if its cations' strongest Bragg peak is over half a perfect crystal's. Glassy ones have 0.15 to 0.4 of it, and some lie between.", "The hybrid's gaps of these glasses can miss those of real films by about 2 eV either way. Silica's is 9.9 eV against a measured 8.9 (Afanas'ev and Stesmans, 2000), and MgO's barriers on GaN are 2.3 eV for holes and 0.1 for electrons, against a measured 1.2 and 2.8 (Supardan and colleagues, 2019)."], "against_photoemission": "This very pair wasn't compared. In the check's Al₂O₃ on GaN, the insulator's conduction edge over the channel's valence edge is 0.13 eV above the median of 3 series of measurements (whose values span 0.8 eV), and the barrier for holes is within 0.1 eV of the median of 2 series of measurements (whose values span 0.8 eV). In the check's Al₀.₆₄Ti₀.₃₆O₁.₆₈ on GaN, the insulator's conduction edge over the channel's valence edge is 1.55 eV above one group's measured value, and the barrier for holes is 0.66 eV above one group's measured value. In the check's ZnO on GaN, the barrier for holes is 0.71 eV below one group's measured value. This design may miss by another amount.", "quench_ps": 14.1, "partly_crystallised": false, "strongest_bragg_peak_of_the_cations": 0.357, "barriers_ev": {"electrons": 0.512, "holes": 1.634}, "r2scan_gap_at_one_k_point_ev": 2.228, "largest_force_left_ev_angstrom": 0.108, "structure_from_learned_potential": {"lattice_angstrom": [[9.567, 5.524, 0.0], [-9.567, 5.524, 0.0], [0.0, 0.0, 48.557]], "sites_fractional": [["Ga", 0.0016, 0.4997, 0.5758], ["Ga", 0.1693, 0.8377, 0.5781], ["Ga", 0.9941, 0.9915, 0.5785], ["Ga", 0.1662, 0.333, 0.5766], ["Ga", 0.3333, 0.6681, 0.575], ["Ga", 0.3322, 0.164, 0.5793], ["Ga", 0.4951, 0.4983, 0.5796], ["Ga", 0.6641, 0.8312, 0.579], ["Ga", 0.5033, 0.9989, 0.576], ["Ga", 0.6676, 0.3312, 0.5783], ["Ga", 0.8298, 0.6595, 0.5783], ["Ga", 0.8377, 0.1678, 0.5786], ["N", 0.1665, 0.6702, 0.5639], ["N", 0.3363, 0.0025, 0.5644], ["N", 0.1642, 0.1621, 0.5658], ["N", 0.3326, 0.4985, 0.564], ["N", 0.5019, 0.8329, 0.5633], ["N", 0.4984, 0.3325, 0.5662], ["N", 0.6635, 0.6634, 0.5658], ["N", 0.8313, 0.9976, 0.5653], ["N", 0.6703, 0.1667, 0.5647], ["N", 0.8321, 0.4962, 0.564], ["N", 0.9978, 0.8282, 0.565], ["N", 0.0012, 0.3322, 0.5636], ["Ga", 0.1665, 0.6676, 0.524], ["Ga", 0.3335, 0.0005, 0.5244], ["Ga", 0.1664, 0.1656, 0.5249], ["Ga", 0.3337, 0.4995, 0.5241], ["Ga", 0.5011, 0.8336, 0.5238], ["Ga", 0.4997, 0.3333, 0.5252], ["Ga", 0.666, 0.6662, 0.5251], ["Ga", 0.8329, 0.9997, 0.5249], ["Ga", 0.6678, 0.1673, 0.5245], ["Ga", 0.8328, 0.4996, 0.5242], ["Ga", 0.9996, 0.8325, 0.5247], ["Ga", 0.9999, 0.3327, 0.5239], ["N", 0.0, 0.5, 0.5112], ["N", 0.1667, 0.8333, 0.5112], ["N", 0.0, 0.0, 0.5112], ["N", 0.1667, 0.3333, 0.5112], ["N", 0.3333, 0.6667, 0.5112], ["N", 0.3333, 0.1667, 0.5112], ["N", 0.5, 0.5, 0.5112], ["N", 0.6667, 0.8333, 0.5112], ["N", 0.5, 0.0, 0.5112], ["N", 0.6667, 0.3333, 0.5112], ["N", 0.8333, 0.6667, 0.5112], ["N", 0.8333, 0.1667, 0.5112], ["Ga", 0.0, 0.5, 0.4709], ["Ga", 0.1667, 0.8333, 0.4709], ["Ga", 0.0, 0.0, 0.4709], ["Ga", 0.1667, 0.3333, 0.4709], ["Ga", 0.3333, 0.6667, 0.4709], ["Ga", 0.3333, 0.1667, 0.4709], ["Ga", 0.5, 0.5, 0.4709], ["Ga", 0.6667, 0.8333, 0.4709], ["Ga", 0.5, 0.0, 0.4709], ["Ga", 0.6667, 0.3333, 0.4709], ["Ga", 0.8333, 0.6667, 0.4709], ["Ga", 0.8333, 0.1667, 0.4709], ["N", 0.1667, 0.6667, 0.4577], ["N", 0.3333, 1.0, 0.4577], ["N", 0.1667, 0.1667, 0.4577], ["N", 0.3333, 0.5, 0.4577], ["N", 0.5, 0.8333, 0.4577], ["N", 0.5, 0.3333, 0.4577], ["N", 0.6667, 0.6667, 0.4577], ["N", 0.8333, 1.0, 0.4577], ["N", 0.6667, 0.1667, 0.4577], ["N", 0.8333, 0.5, 0.4577], ["N", 0.0, 0.8333, 0.4577], ["N", 1.0, 0.3333, 0.4577], ["Ga", 0.1667, 0.6667, 0.4174], ["Ga", 0.3333, 1.0, 0.4174], ["Ga", 0.1667, 0.1667, 0.4174], ["Ga", 0.3333, 0.5, 0.4174], ["Ga", 0.5, 0.8333, 0.4174], ["Ga", 0.5, 0.3333, 0.4174], ["Ga", 0.6667, 0.6667, 0.4174], ["Ga", 0.8333, 1.0, 0.4174], ["Ga", 0.6667, 0.1667, 0.4174], ["Ga", 0.8333, 0.5, 0.4174], ["Ga", 0.0, 0.8333, 0.4174], ["Ga", 1.0, 0.3333, 0.4174], ["N", 0.0, 0.5, 0.4042], ["N", 0.1667, 0.8333, 0.4042], ["N", 0.0, 0.0, 0.4042], ["N", 0.1667, 0.3333, 0.4042], ["N", 0.3333, 0.6667, 0.4042], ["N", 0.3333, 0.1667, 0.4042], ["N", 0.5, 0.5, 0.4042], ["N", 0.6667, 0.8333, 0.4042], ["N", 0.5, 0.0, 0.4042], ["N", 0.6667, 0.3333, 0.4042], ["N", 0.8333, 0.6667, 0.4042], ["N", 0.8333, 0.1667, 0.4042], ["Ga", 0.0, 0.5, 0.3639], ["Ga", 0.1667, 0.8333, 0.3639], ["Ga", 0.0, 0.0, 0.3639], ["Ga", 0.1667, 0.3333, 0.3639], ["Ga", 0.3333, 0.6667, 0.3639], ["Ga", 0.3333, 0.1667, 0.3639], ["Ga", 0.5, 0.5, 0.3639], ["Ga", 0.6667, 0.8333, 0.3639], ["Ga", 0.5, 0.0, 0.3639], ["Ga", 0.6667, 0.3333, 0.3639], ["Ga", 0.8333, 0.6667, 0.3639], ["Ga", 0.8333, 0.1667, 0.3639], ["N", 0.1667, 0.6667, 0.3507], ["N", 0.3333, 1.0, 0.3507], ["N", 0.1667, 0.1667, 0.3507], ["N", 0.3333, 0.5, 0.3507], ["N", 0.5, 0.8333, 0.3507], ["N", 0.5, 0.3333, 0.3507], ["N", 0.6667, 0.6667, 0.3507], ["N", 0.8333, 1.0, 0.3507], ["N", 0.6667, 0.1667, 0.3507], ["N", 0.8333, 0.5, 0.3507], ["N", 0.0, 0.8333, 0.3507], ["N", 1.0, 0.3333, 0.3507], ["H", 0.3333, 1.0, 0.3297], ["H", 0.1667, 0.1667, 0.3297], ["H", 0.3333, 0.5, 0.3297], ["H", 0.5, 0.8333, 0.3297], ["H", 0.6667, 0.6667, 0.3297], ["H", 0.6667, 0.1667, 0.3297], ["H", 0.8333, 0.5, 0.3297], ["H", 0.0, 0.8333, 0.3297], ["H", 1.0, 0.3333, 0.3297], ["Ga", 0.0075, 0.5043, 0.9992], ["Ga", 0.1643, 0.8312, 0.9998], ["Ga", 0.0034, 0.0002, 0.0018], ["Ga", 0.1704, 0.3353, 0.0003], ["Ga", 0.3371, 0.6655, 0.0006], ["Ga", 0.3372, 0.1679, 0.0005], ["Ga", 0.5058, 0.5043, 0.9995], ["Ga", 0.6663, 0.8361, 0.0009], ["Ga", 0.497, 0.0007, 0.0005], ["Ga", 0.6763, 0.3313, 0.999], ["Ga", 0.8288, 0.6626, 0.0], ["Ga", 0.838, 0.1681, 0.0021], ["N", 0.1715, 0.6695, 0.0131], ["N", 0.3304, 0.9987, 0.0136], ["N", 0.1714, 0.1698, 0.0135], ["N", 0.3362, 0.4977, 0.0137], ["N", 0.4983, 0.8348, 0.0138], ["N", 0.5078, 0.3348, 0.0115], ["N", 0.6688, 0.6714, 0.0141], ["N", 0.8363, 0.0002, 0.0135], ["N", 0.6685, 0.1634, 0.0138], ["N", 0.8382, 0.498, 0.0129], ["N", 0.9971, 0.8305, 0.0134], ["N", 0.0048, 0.3372, 0.0136], ["Ga", 0.1674, 0.6672, 0.0533], ["Ga", 0.3327, 0.9994, 0.0536], ["Ga", 0.1678, 0.1677, 0.0537], ["Ga", 0.334, 0.4996, 0.0535], ["Ga", 0.4995, 0.8335, 0.0536], ["Ga", 0.5016, 0.334, 0.0527], ["Ga", 0.6672, 0.6674, 0.0536], ["Ga", 0.8334, 0.9995, 0.0538], ["Ga", 0.6666, 0.1663, 0.0537], ["Ga", 0.8341, 0.4994, 0.0531], ["Ga", 0.9994, 0.8324, 0.0535], ["Ga", 0.0012, 0.3347, 0.0536], ["N", 0.0, 0.5, 0.0667], ["N", 0.1667, 0.8333, 0.0667], ["N", 0.0, 0.0, 0.0667], ["N", 0.1667, 0.3333, 0.0667], ["N", 0.3333, 0.6667, 0.0667], ["N", 0.3333, 0.1667, 0.0667], ["N", 0.5, 0.5, 0.0667], ["N", 0.6667, 0.8333, 0.0667], ["N", 0.5, 0.0, 0.0667], ["N", 0.6667, 0.3333, 0.0667], ["N", 0.8333, 0.6667, 0.0667], ["N", 0.8333, 0.1667, 0.0667], ["Ga", 0.0, 0.5, 0.107], ["Ga", 0.1667, 0.8333, 0.107], ["Ga", 0.0, 0.0, 0.107], ["Ga", 0.1667, 0.3333, 0.107], ["Ga", 0.3333, 0.6667, 0.107], ["Ga", 0.3333, 0.1667, 0.107], ["Ga", 0.5, 0.5, 0.107], ["Ga", 0.6667, 0.8333, 0.107], ["Ga", 0.5, 0.0, 0.107], ["Ga", 0.6667, 0.3333, 0.107], ["Ga", 0.8333, 0.6667, 0.107], ["Ga", 0.8333, 0.1667, 0.107], ["N", 0.1667, 0.6667, 0.1202], ["N", 0.3333, 1.0, 0.1202], ["N", 0.1667, 0.1667, 0.1202], ["N", 0.3333, 0.5, 0.1202], ["N", 0.5, 0.8333, 0.1202], ["N", 0.5, 0.3333, 0.1202], ["N", 0.6667, 0.6667, 0.1202], ["N", 0.8333, 1.0, 0.1202], ["N", 0.6667, 0.1667, 0.1202], ["N", 0.8333, 0.5, 0.1202], ["N", 0.0, 0.8333, 0.1202], ["N", 1.0, 0.3333, 0.1202], ["Ga", 0.1667, 0.6667, 0.1605], ["Ga", 0.3333, 1.0, 0.1605], ["Ga", 0.1667, 0.1667, 0.1605], ["Ga", 0.3333, 0.5, 0.1605], ["Ga", 0.5, 0.8333, 0.1605], ["Ga", 0.5, 0.3333, 0.1605], ["Ga", 0.6667, 0.6667, 0.1605], ["Ga", 0.8333, 1.0, 0.1605], ["Ga", 0.6667, 0.1667, 0.1605], ["Ga", 0.8333, 0.5, 0.1605], ["Ga", 0.0, 0.8333, 0.1605], ["Ga", 1.0, 0.3333, 0.1605], ["N", 0.0, 0.5, 0.1736], ["N", 0.1667, 0.8333, 0.1736], ["N", 0.0, 0.0, 0.1736], ["N", 0.1667, 0.3333, 0.1736], ["N", 0.3333, 0.6667, 0.1736], ["N", 0.3333, 0.1667, 0.1736], ["N", 0.5, 0.5, 0.1736], ["N", 0.6667, 0.8333, 0.1736], ["N", 0.5, 0.0, 0.1736], ["N", 0.6667, 0.3333, 0.1736], ["N", 0.8333, 0.6667, 0.1736], ["N", 0.8333, 0.1667, 0.1736], ["Ga", 0.0, 0.5, 0.2139], ["Ga", 0.1667, 0.8333, 0.2139], ["Ga", 0.0, 0.0, 0.2139], ["Ga", 0.1667, 0.3333, 0.2139], ["Ga", 0.3333, 0.6667, 0.2139], ["Ga", 0.3333, 0.1667, 0.2139], ["Ga", 0.5, 0.5, 0.2139], ["Ga", 0.6667, 0.8333, 0.2139], ["Ga", 0.5, 0.0, 0.2139], ["Ga", 0.6667, 0.3333, 0.2139], ["Ga", 0.8333, 0.6667, 0.2139], ["Ga", 0.8333, 0.1667, 0.2139], ["N", 0.1667, 0.6667, 0.2271], ["N", 0.3333, 1.0, 0.2271], ["N", 0.1667, 0.1667, 0.2271], ["N", 0.3333, 0.5, 0.2271], ["N", 0.5, 0.8333, 0.2271], ["N", 0.5, 0.3333, 0.2271], ["N", 0.6667, 0.6667, 0.2271], ["N", 0.8333, 1.0, 0.2271], ["N", 0.6667, 0.1667, 0.2271], ["N", 0.8333, 0.5, 0.2271], ["N", 0.0, 0.8333, 0.2271], ["N", 1.0, 0.3333, 0.2271], ["H", 0.3333, 1.0, 0.2481], ["H", 0.1667, 0.1667, 0.2481], ["H", 0.3333, 0.5, 0.2481], ["H", 0.5, 0.8333, 0.2481], ["H", 0.6667, 0.6667, 0.2481], ["H", 0.6667, 0.1667, 0.2481], ["H", 0.8333, 0.5, 0.2481], ["H", 0.0, 0.8333, 0.2481], ["H", 1.0, 0.3333, 0.2481], ["O", 0.4866, 0.1405, 0.6553], ["Al", 0.9705, 0.7998, 0.7883], ["Zn", 0.0453, 0.0341, 0.8905], ["Al", 0.8448, 0.5966, 0.8772], ["O", 0.5617, 0.0746, 0.8504], ["O", 0.9289, 0.3499, 0.9168], ["O", 0.8694, 0.1782, 0.9641], ["O", 0.8338, 0.4314, 0.869], ["Al", 0.0556, 0.6681, 0.6933], ["Al", 0.3238, 0.5236, 0.6325], ["O", 0.0133, 0.497, 0.6136], ["O", 0.0438, 0.5269, 0.9611], ["O", 0.2705, 0.9877, 0.8621], ["O", 0.4536, 0.6653, 0.6564], ["Zn", 0.6782, 0.6306, 0.7915], ["Al", 0.438, 0.2044, 0.7486], ["O", 0.9878, 0.7265, 0.8602], ["O", 0.5033, 0.9884, 0.6142], ["O", 0.3397, 0.6326, 0.9631], ["Zn", 0.8278, 0.97, 0.6445], ["O", 0.8432, 0.8328, 0.8029], ["O", 0.6858, 0.0939, 0.9239], ["Zn", 0.6333, 0.6512, 0.6406], ["O", 0.1815, 0.6229, 0.7038], ["Zn", 0.365, 0.7301, 0.6836], ["Zn", 0.8549, 0.0106, 0.7888], ["Al", 0.0112, 0.1702, 0.9484], ["O", 0.5628, 0.3663, 0.9288], ["O", 0.8094, 0.6236, 0.9636], ["Al", 0.1798, 0.5008, 0.9469], ["O", 0.0702, 0.9202, 0.7621], ["O", 0.491, 0.8007, 0.9221], ["Al", 0.0891, 0.1953, 0.6912], ["O", 0.705, 0.3044, 0.8162], ["Zn", 0.1855, 0.4622, 0.6918], ["O", 0.8977, 0.4025, 0.7524], ["Al", 0.5351, 0.4516, 0.8505], ["O", 0.6032, 0.6949, 0.7626], ["O", 0.6333, 0.8477, 0.9638], ["O", 0.4432, 0.2534, 0.7145], ["O", 0.7116, 0.9109, 0.871], ["Zn", 0.8467, 0.4903, 0.6338], ["O", 0.1253, 0.8841, 0.8093], ["O", 0.3342, 0.1439, 0.9619], ["Zn", 0.1699, 0.6807, 0.634], ["O", 0.8084, 0.7867, 0.661], ["Al", 0.8002, 0.2559, 0.9407], ["Zn", 0.4549, 0.2977, 0.8967], ["O", 0.018, 0.6791, 0.6586], ["Zn", 0.7789, 0.6313, 0.685], ["O", 0.6825, 0.2856, 0.9615], ["Al", 0.2479, 0.0227, 0.7835], ["O", 0.9988, 0.2797, 0.7085], ["O", 0.2547, 0.5327, 0.9138], ["O", 0.8619, 0.1884, 0.6164], ["O", 0.9871, 0.9749, 0.6167], ["Al", 0.361, 0.994, 0.6334], ["Zn", 0.1457, 0.1545, 0.6298], ["Al", 0.2765, 0.4747, 0.879], ["O", 0.0543, 0.0669, 0.7167], ["O", 0.2521, 0.7954, 0.9029], ["O", 0.3401, 0.6713, 0.6127], ["O", 0.2962, 0.1959, 0.7689], ["Al", 0.3455, 0.7129, 0.901], ["Zn", 0.154, 0.2183, 0.7545], ["O", 0.1184, 0.8297, 0.7117], ["Zn", 0.0605, 0.4044, 0.7472], ["Al", 0.4231, 0.1023, 0.844], ["Al", 0.0995, 0.8844, 0.8459], ["Al", 0.9459, 0.3624, 0.8808], ["Al", 0.0072, 0.349, 0.6337], ["O", 0.4639, 0.4888, 0.6185], ["O", 0.1068, 0.4018, 0.8682], ["O", 0.5325, 0.5439, 0.9633], ["Al", 0.5011, 0.8342, 0.6353], ["O", 0.6156, 0.6545, 0.9193], ["O", 0.3237, 0.1502, 0.6187], ["O", 0.8817, 0.5402, 0.705], ["O", 0.6696, 0.3271, 0.6165], ["O", 0.0217, 0.9885, 0.8538], ["O", 0.5343, 0.2855, 0.8576], ["Al", 0.2827, 0.9603, 0.8984], ["O", 0.4047, 0.6549, 0.8725], ["O", 0.2351, 0.4234, 0.7502], ["O", 0.6466, 0.8276, 0.617], ["O", 0.3612, 0.0179, 0.7563], ["O", 0.7149, 0.9256, 0.7183], ["O", 0.9766, 0.1189, 0.9141], ["Al", 0.675, 0.7524, 0.7285], ["Al", 0.6794, 0.5519, 0.936], ["Al", 0.5748, 0.9463, 0.9432], ["O", 0.5445, 0.4789, 0.8151], ["O", 0.7502, 0.0002, 0.819], ["O", 0.1322, 0.8366, 0.9623], ["Al", 0.0177, 0.897, 0.7267], ["O", 0.1525, 0.9868, 0.9142], ["O", 0.9602, 0.1532, 0.7645], ["Zn", 0.5129, 0.3245, 0.6371], ["O", 0.04, 0.0394, 0.9637], ["Zn", 0.852, 0.5508, 0.7438], ["O", 0.598, 0.3182, 0.7641], ["O", 0.1904, 0.8622, 0.6162], ["Zn", 0.5296, 0.307, 0.8011], ["O", 0.3773, 0.1151, 0.8108], ["O", 0.2594, 0.3386, 0.6888], ["O", 0.6858, 0.1635, 0.705], ["O", 0.6073, 0.4746, 0.6667], ["O", 0.384, 0.3967, 0.873], ["O", 0.1683, 0.3413, 0.6155], ["Zn", 0.8553, 0.3385, 0.6962], ["O", 0.1665, 0.4859, 0.6526], ["O", 0.0144, 0.1419, 0.659], ["Zn", 0.877, 0.0954, 0.7287], ["Zn", 0.6883, 0.168, 0.6377], ["Zn", 0.9798, 0.654, 0.9429], ["O", 0.529, 0.6065, 0.713], ["Zn", 0.6022, 0.7078, 0.8829], ["O", 0.6477, 0.9728, 0.6602], ["Al", 0.5157, 0.6786, 0.9458], ["O", 0.8188, 0.6372, 0.616], ["O", 0.6836, 0.591, 0.8657], ["O", 0.8399, 0.601, 0.9135], ["Al", 0.5023, 0.1902, 0.9439], ["Zn", 0.4233, 0.5563, 0.7485], ["O", 0.8671, 0.3441, 0.6566], ["O", 0.4525, 0.8882, 0.708], ["Zn", 0.7724, 0.3314, 0.7811], ["O", 0.4902, 0.0172, 0.9623], ["Al", 0.6911, 0.0306, 0.8487], ["Al", 0.7026, 0.2783, 0.8515], ["Zn", 0.9668, 0.8028, 0.6358], ["Zn", 0.46, 0.4233, 0.6948], ["Zn", 0.8347, 0.8986, 0.8401], ["Al", 0.6254, 0.9867, 0.6964], ["O", 0.4301, 0.1122, 0.9109], ["O", 0.8099, 0.1959, 0.8653], ["O", 0.855, 0.6275, 0.7784], ["O", 0.349, 0.8421, 0.6527], ["Al", 0.1681, 0.0006, 0.9499], ["O", 0.8394, 0.761, 0.7235], ["Zn", 0.3084, 0.9011, 0.725], ["Zn", 0.7986, 0.0643, 0.8983], ["Zn", 0.5346, 0.1879, 0.6923], ["O", 0.1509, 0.3352, 0.9606]]}, "structure_after_r2scan": {"lattice_angstrom": [[9.567, 5.524, 0.0], [-9.567, 5.524, 0.0], [0.0, 0.0, 48.557]], "sites_fractional": [["Ga", 0.0005, 0.4969, 0.5764], ["Ga", 0.1682, 0.8368, 0.5781], ["Ga", 0.9932, 0.9914, 0.5787], ["Ga", 0.1657, 0.3331, 0.5763], ["Ga", 0.3322, 0.6673, 0.5748], ["Ga", 0.3313, 0.1638, 0.579], ["Ga", 0.4946, 0.4981, 0.5795], ["Ga", 0.6626, 0.8303, 0.5786], ["Ga", 0.5018, 0.9979, 0.5759], ["Ga", 0.6669, 0.3307, 0.5784], ["Ga", 0.8296, 0.6584, 0.5783], ["Ga", 0.8359, 0.1661, 0.5785], ["N", 0.1648, 0.6686, 0.5641], ["N", 0.3352, 0.0019, 0.5643], ["N", 0.1632, 0.1616, 0.5657], ["N", 0.3324, 0.4986, 0.5637], ["N", 0.5005, 0.8321, 0.5632], ["N", 0.498, 0.3324, 0.5661], ["N", 0.6633, 0.663, 0.5657], ["N", 0.8305, 0.9964, 0.5652], ["N", 0.669, 0.1658, 0.5647], ["N", 0.832, 0.4951, 0.5641], ["N", 0.9971, 0.8284, 0.5651], ["N", 0.9997, 0.3304, 0.5635], ["Ga", 0.1661, 0.6673, 0.5241], ["Ga", 0.3335, 0.0005, 0.5243], ["Ga", 0.1661, 0.1655, 0.5249], ["Ga", 0.3338, 0.4996, 0.524], ["Ga", 0.5009, 0.8336, 0.5237], ["Ga", 0.4997, 0.3334, 0.5252], ["Ga", 0.666, 0.6661, 0.5252], ["Ga", 0.8329, 0.9996, 0.5249], ["Ga", 0.6677, 0.1672, 0.5246], ["Ga", 0.833, 0.4995, 0.5244], ["Ga", 0.9995, 0.8325, 0.5248], ["Ga", 0.9996, 0.3327, 0.5239], ["N", 0.0, 0.5, 0.5112], ["N", 0.1667, 0.8333, 0.5112], ["N", 0.0, 0.0, 0.5112], ["N", 0.1667, 0.3333, 0.5112], ["N", 0.3333, 0.6667, 0.5112], ["N", 0.3333, 0.1667, 0.5112], ["N", 0.5, 0.5, 0.5112], ["N", 0.6667, 0.8333, 0.5112], ["N", 0.5, 0.0, 0.5112], ["N", 0.6667, 0.3333, 0.5112], ["N", 0.8333, 0.6667, 0.5112], ["N", 0.8333, 0.1667, 0.5112], ["Ga", 0.0, 0.5, 0.4709], ["Ga", 0.1667, 0.8333, 0.4709], ["Ga", 0.0, 0.0, 0.4709], ["Ga", 0.1667, 0.3333, 0.4709], ["Ga", 0.3333, 0.6667, 0.4709], ["Ga", 0.3333, 0.1667, 0.4709], ["Ga", 0.5, 0.5, 0.4709], ["Ga", 0.6667, 0.8333, 0.4709], ["Ga", 0.5, 0.0, 0.4709], ["Ga", 0.6667, 0.3333, 0.4709], ["Ga", 0.8333, 0.6667, 0.4709], ["Ga", 0.8333, 0.1667, 0.4709], ["N", 0.1667, 0.6667, 0.4577], ["N", 0.3333, 1.0, 0.4577], ["N", 0.1667, 0.1667, 0.4577], ["N", 0.3333, 0.5, 0.4577], ["N", 0.5, 0.8333, 0.4577], ["N", 0.5, 0.3333, 0.4577], ["N", 0.6667, 0.6667, 0.4577], ["N", 0.8333, 1.0, 0.4577], ["N", 0.6667, 0.1667, 0.4577], ["N", 0.8333, 0.5, 0.4577], ["N", 0.0, 0.8333, 0.4577], ["N", 1.0, 0.3333, 0.4577], ["Ga", 0.1667, 0.6667, 0.4174], ["Ga", 0.3333, 1.0, 0.4174], ["Ga", 0.1667, 0.1667, 0.4174], ["Ga", 0.3333, 0.5, 0.4174], ["Ga", 0.5, 0.8333, 0.4174], ["Ga", 0.5, 0.3333, 0.4174], ["Ga", 0.6667, 0.6667, 0.4174], ["Ga", 0.8333, 1.0, 0.4174], ["Ga", 0.6667, 0.1667, 0.4174], ["Ga", 0.8333, 0.5, 0.4174], ["Ga", 0.0, 0.8333, 0.4174], ["Ga", 1.0, 0.3333, 0.4174], ["N", 0.0, 0.5, 0.4042], ["N", 0.1667, 0.8333, 0.4042], ["N", 0.0, 0.0, 0.4042], ["N", 0.1667, 0.3333, 0.4042], ["N", 0.3333, 0.6667, 0.4042], ["N", 0.3333, 0.1667, 0.4042], ["N", 0.5, 0.5, 0.4042], ["N", 0.6667, 0.8333, 0.4042], ["N", 0.5, 0.0, 0.4042], ["N", 0.6667, 0.3333, 0.4042], ["N", 0.8333, 0.6667, 0.4042], ["N", 0.8333, 0.1667, 0.4042], ["Ga", 0.0, 0.5, 0.3639], ["Ga", 0.1667, 0.8333, 0.3639], ["Ga", 0.0, 0.0, 0.3639], ["Ga", 0.1667, 0.3333, 0.3639], ["Ga", 0.3333, 0.6667, 0.3639], ["Ga", 0.3333, 0.1667, 0.3639], ["Ga", 0.5, 0.5, 0.3639], ["Ga", 0.6667, 0.8333, 0.3639], ["Ga", 0.5, 0.0, 0.3639], ["Ga", 0.6667, 0.3333, 0.3639], ["Ga", 0.8333, 0.6667, 0.3639], ["Ga", 0.8333, 0.1667, 0.3639], ["N", 0.1667, 0.6667, 0.3507], ["N", 0.3333, 1.0, 0.3507], ["N", 0.1667, 0.1667, 0.3507], ["N", 0.3333, 0.5, 0.3507], ["N", 0.5, 0.8333, 0.3507], ["N", 0.5, 0.3333, 0.3507], ["N", 0.6667, 0.6667, 0.3507], ["N", 0.8333, 1.0, 0.3507], ["N", 0.6667, 0.1667, 0.3507], ["N", 0.8333, 0.5, 0.3507], ["N", 0.0, 0.8333, 0.3507], ["N", 1.0, 0.3333, 0.3507], ["H", 0.3333, 1.0, 0.3297], ["H", 0.1667, 0.1667, 0.3297], ["H", 0.3333, 0.5, 0.3297], ["H", 0.5, 0.8333, 0.3297], ["H", 0.6667, 0.6667, 0.3297], ["H", 0.6667, 0.1667, 0.3297], ["H", 0.8333, 0.5, 0.3297], ["H", 0.0, 0.8333, 0.3297], ["H", 1.0, 0.3333, 0.3297], ["Ga", 0.0057, 0.506, 0.999], ["Ga", 0.1631, 0.8331, 0.9992], ["Ga", 0.0017, 0.0017, 0.0015], ["Ga", 0.1693, 0.3371, 0.0002], ["Ga", 0.3356, 0.6671, 0.0007], ["Ga", 0.3353, 0.1691, 0.0002], ["Ga", 0.5045, 0.5063, 0.9993], ["Ga", 0.6647, 0.838, 0.0006], ["Ga", 0.4956, 0.0022, 0.0003], ["Ga", 0.6741, 0.3327, 0.9988], ["Ga", 0.8271, 0.664, 0.9997], ["Ga", 0.8368, 0.1704, 0.0017], ["N", 0.1701, 0.6715, 0.013], ["N", 0.3292, 0.0002, 0.0135], ["N", 0.17, 0.1713, 0.0134], ["N", 0.3349, 0.4992, 0.0136], ["N", 0.4973, 0.8364, 0.0137], ["N", 0.5061, 0.3363, 0.0113], ["N", 0.6677, 0.6734, 0.014], ["N", 0.8352, 0.0023, 0.0132], ["N", 0.6675, 0.1652, 0.0136], ["N", 0.8366, 0.4994, 0.0127], ["N", 0.9959, 0.8322, 0.0131], ["N", 0.0038, 0.3389, 0.0134], ["Ga", 0.1672, 0.6675, 0.0532], ["Ga", 0.3324, 0.9994, 0.0534], ["Ga", 0.1677, 0.168, 0.0536], ["Ga", 0.3337, 0.4997, 0.0535], ["Ga", 0.4993, 0.8338, 0.0536], ["Ga", 0.5014, 0.3342, 0.0526], ["Ga", 0.6671, 0.6677, 0.0535], ["Ga", 0.8332, 0.9997, 0.0537], ["Ga", 0.6664, 0.1665, 0.0536], ["Ga", 0.8339, 0.4996, 0.053], ["Ga", 0.9992, 0.8325, 0.0533], ["Ga", 0.0011, 0.335, 0.0535], ["N", 0.0, 0.5, 0.0667], ["N", 0.1667, 0.8333, 0.0667], ["N", 0.0, 0.0, 0.0667], ["N", 0.1667, 0.3333, 0.0667], ["N", 0.3333, 0.6667, 0.0667], ["N", 0.3333, 0.1667, 0.0667], ["N", 0.5, 0.5, 0.0667], ["N", 0.6667, 0.8333, 0.0667], ["N", 0.5, 0.0, 0.0667], ["N", 0.6667, 0.3333, 0.0667], ["N", 0.8333, 0.6667, 0.0667], ["N", 0.8333, 0.1667, 0.0667], ["Ga", 0.0, 0.5, 0.107], ["Ga", 0.1667, 0.8333, 0.107], ["Ga", 0.0, 0.0, 0.107], ["Ga", 0.1667, 0.3333, 0.107], ["Ga", 0.3333, 0.6667, 0.107], ["Ga", 0.3333, 0.1667, 0.107], ["Ga", 0.5, 0.5, 0.107], ["Ga", 0.6667, 0.8333, 0.107], ["Ga", 0.5, 0.0, 0.107], ["Ga", 0.6667, 0.3333, 0.107], ["Ga", 0.8333, 0.6667, 0.107], ["Ga", 0.8333, 0.1667, 0.107], ["N", 0.1667, 0.6667, 0.1202], ["N", 0.3333, 1.0, 0.1202], ["N", 0.1667, 0.1667, 0.1202], ["N", 0.3333, 0.5, 0.1202], ["N", 0.5, 0.8333, 0.1202], ["N", 0.5, 0.3333, 0.1202], ["N", 0.6667, 0.6667, 0.1202], ["N", 0.8333, 1.0, 0.1202], ["N", 0.6667, 0.1667, 0.1202], ["N", 0.8333, 0.5, 0.1202], ["N", 0.0, 0.8333, 0.1202], ["N", 1.0, 0.3333, 0.1202], ["Ga", 0.1667, 0.6667, 0.1605], ["Ga", 0.3333, 1.0, 0.1605], ["Ga", 0.1667, 0.1667, 0.1605], ["Ga", 0.3333, 0.5, 0.1605], ["Ga", 0.5, 0.8333, 0.1605], ["Ga", 0.5, 0.3333, 0.1605], ["Ga", 0.6667, 0.6667, 0.1605], ["Ga", 0.8333, 1.0, 0.1605], ["Ga", 0.6667, 0.1667, 0.1605], ["Ga", 0.8333, 0.5, 0.1605], ["Ga", 0.0, 0.8333, 0.1605], ["Ga", 1.0, 0.3333, 0.1605], ["N", 0.0, 0.5, 0.1736], ["N", 0.1667, 0.8333, 0.1736], ["N", 0.0, 0.0, 0.1736], ["N", 0.1667, 0.3333, 0.1736], ["N", 0.3333, 0.6667, 0.1736], ["N", 0.3333, 0.1667, 0.1736], ["N", 0.5, 0.5, 0.1736], ["N", 0.6667, 0.8333, 0.1736], ["N", 0.5, 0.0, 0.1736], ["N", 0.6667, 0.3333, 0.1736], ["N", 0.8333, 0.6667, 0.1736], ["N", 0.8333, 0.1667, 0.1736], ["Ga", 0.0, 0.5, 0.2139], ["Ga", 0.1667, 0.8333, 0.2139], ["Ga", 0.0, 0.0, 0.2139], ["Ga", 0.1667, 0.3333, 0.2139], ["Ga", 0.3333, 0.6667, 0.2139], ["Ga", 0.3333, 0.1667, 0.2139], ["Ga", 0.5, 0.5, 0.2139], ["Ga", 0.6667, 0.8333, 0.2139], ["Ga", 0.5, 0.0, 0.2139], ["Ga", 0.6667, 0.3333, 0.2139], ["Ga", 0.8333, 0.6667, 0.2139], ["Ga", 0.8333, 0.1667, 0.2139], ["N", 0.1667, 0.6667, 0.2271], ["N", 0.3333, 1.0, 0.2271], ["N", 0.1667, 0.1667, 0.2271], ["N", 0.3333, 0.5, 0.2271], ["N", 0.5, 0.8333, 0.2271], ["N", 0.5, 0.3333, 0.2271], ["N", 0.6667, 0.6667, 0.2271], ["N", 0.8333, 1.0, 0.2271], ["N", 0.6667, 0.1667, 0.2271], ["N", 0.8333, 0.5, 0.2271], ["N", 0.0, 0.8333, 0.2271], ["N", 1.0, 0.3333, 0.2271], ["H", 0.3333, 1.0, 0.2481], ["H", 0.1667, 0.1667, 0.2481], ["H", 0.3333, 0.5, 0.2481], ["H", 0.5, 0.8333, 0.2481], ["H", 0.6667, 0.6667, 0.2481], ["H", 0.6667, 0.1667, 0.2481], ["H", 0.8333, 0.5, 0.2481], ["H", 0.0, 0.8333, 0.2481], ["H", 1.0, 0.3333, 0.2481], ["O", 0.4816, 0.1377, 0.6548], ["Al", 0.9644, 0.8042, 0.7876], ["Zn", 0.047, 0.0459, 0.8896], ["Al", 0.8358, 0.6041, 0.8765], ["O", 0.5551, 0.0801, 0.8495], ["O", 0.9171, 0.3543, 0.9158], ["O", 0.8667, 0.1824, 0.9636], ["O", 0.8281, 0.4406, 0.8678], ["Al", 0.0521, 0.6685, 0.6926], ["Al", 0.3227, 0.5238, 0.6324], ["O", 0.012, 0.4878, 0.614], ["O", 0.0406, 0.5295, 0.9609], ["O", 0.2639, 0.9937, 0.8616], ["O", 0.452, 0.6661, 0.6563], ["Zn", 0.6738, 0.6352, 0.7919], ["Al", 0.4311, 0.2056, 0.7479], ["O", 0.9748, 0.7396, 0.8595], ["O", 0.4993, 0.9854, 0.6139], ["O", 0.3372, 0.6352, 0.9632], ["Zn", 0.8208, 0.9739, 0.6416], ["O", 0.8383, 0.8362, 0.8032], ["O", 0.681, 0.0962, 0.9236], ["Zn", 0.6288, 0.6504, 0.6409], ["O", 0.1785, 0.6248, 0.704], ["Zn", 0.3643, 0.7317, 0.6837], ["Zn", 0.8445, 0.0092, 0.7885], ["Al", 0.0088, 0.1739, 0.9481], ["O", 0.5577, 0.37, 0.9282], ["O", 0.8052, 0.6249, 0.9633], ["Al", 0.1778, 0.5049, 0.9471], ["O", 0.0627, 0.9221, 0.7609], ["O", 0.4836, 0.8031, 0.9222], ["Al", 0.085, 0.2008, 0.6905], ["O", 0.6999, 0.3109, 0.8153], ["Zn", 0.1878, 0.4669, 0.692], ["O", 0.8931, 0.4108, 0.7513], ["Al", 0.5253, 0.4556, 0.85], ["O", 0.6015, 0.7031, 0.763], ["O", 0.6302, 0.8512, 0.9635], ["O", 0.4371, 0.2497, 0.7135], ["O", 0.708, 0.9185, 0.871], ["Zn", 0.8501, 0.4877, 0.6337], ["O", 0.1191, 0.8897, 0.8086], ["O", 0.3301, 0.1459, 0.9616], ["Zn", 0.1666, 0.6747, 0.6338], ["O", 0.8056, 0.7882, 0.6602], ["Al", 0.7943, 0.2582, 0.9404], ["Zn", 0.4496, 0.3007, 0.8961], ["O", 0.0171, 0.6771, 0.6578], ["Zn", 0.7748, 0.633, 0.6846], ["O", 0.677, 0.2879, 0.9611], ["Al", 0.2417, 0.0255, 0.7827], ["O", 0.9979, 0.284, 0.7091], ["O", 0.2477, 0.5362, 0.9136], ["O", 0.856, 0.178, 0.6164], ["O", 0.986, 0.978, 0.6173], ["Al", 0.358, 0.9904, 0.6333], ["Zn", 0.1482, 0.1592, 0.6291], ["Al", 0.2683, 0.4783, 0.8785], ["O", 0.0352, 0.0551, 0.7118], ["O", 0.2453, 0.7988, 0.9015], ["O", 0.339, 0.6712, 0.6125], ["O", 0.2888, 0.1978, 0.7679], ["Al", 0.3394, 0.7167, 0.9008], ["Zn", 0.1531, 0.242, 0.7611], ["O", 0.1131, 0.8297, 0.7107], ["Zn", 0.0583, 0.4179, 0.7453], ["Al", 0.4167, 0.1077, 0.8432], ["Al", 0.0935, 0.8948, 0.8451], ["Al", 0.9379, 0.3705, 0.88], ["Al", 0.0063, 0.3328, 0.6358], ["O", 0.464, 0.4913, 0.6182], ["O", 0.0993, 0.4101, 0.8675], ["O", 0.5299, 0.548, 0.9631], ["Al", 0.498, 0.8334, 0.6352], ["O", 0.6108, 0.6591, 0.9191], ["O", 0.3218, 0.1512, 0.6183], ["O", 0.8775, 0.5415, 0.7038], ["O", 0.6685, 0.3254, 0.6164], ["O", 0.0236, 0.0063, 0.8524], ["O", 0.5273, 0.2907, 0.8569], ["Al", 0.2772, 0.9647, 0.8976], ["O", 0.3978, 0.6586, 0.8722], ["O", 0.2317, 0.4391, 0.7529], ["O", 0.6439, 0.828, 0.6166], ["O", 0.3547, 0.0194, 0.7558], ["O", 0.7121, 0.9261, 0.7182], ["O", 0.9776, 0.129, 0.9136], ["Al", 0.6709, 0.7534, 0.7288], ["Al", 0.6741, 0.5557, 0.9356], ["Al", 0.5707, 0.9492, 0.943], ["O", 0.5358, 0.4824, 0.8145], ["O", 0.7445, 0.0054, 0.8189], ["O", 0.1294, 0.8393, 0.9618], ["Al", 0.0112, 0.8969, 0.7254], ["O", 0.148, 0.9917, 0.9137], ["O", 0.9553, 0.1515, 0.7646], ["Zn", 0.5123, 0.3238, 0.6372], ["O", 0.036, 0.0418, 0.9633], ["Zn", 0.8475, 0.5594, 0.7425], ["O", 0.5906, 0.322, 0.7632], ["O", 0.1889, 0.8613, 0.616], ["Zn", 0.5239, 0.3117, 0.8004], ["O", 0.3707, 0.1198, 0.8101], ["O", 0.2575, 0.3401, 0.6903], ["O", 0.6827, 0.1637, 0.7044], ["O", 0.6029, 0.475, 0.6667], ["O", 0.3741, 0.3984, 0.8727], ["O", 0.1721, 0.3436, 0.6147], ["Zn", 0.851, 0.3388, 0.6963], ["O", 0.1674, 0.4843, 0.6528], ["O", 0.0185, 0.1755, 0.6567], ["Zn", 0.8799, 0.094, 0.7284], ["Zn", 0.6856, 0.1674, 0.638], ["Zn", 0.9732, 0.6548, 0.9422], ["O", 0.5239, 0.6069, 0.7136], ["Zn", 0.597, 0.7145, 0.8828], ["O", 0.644, 0.9724, 0.6599], ["Al", 0.5119, 0.6823, 0.9457], ["O", 0.8212, 0.6354, 0.6157], ["O", 0.673, 0.5947, 0.8654], ["O", 0.8337, 0.6067, 0.9129], ["Al", 0.4977, 0.1944, 0.9434], ["Zn", 0.4203, 0.5666, 0.7491], ["O", 0.8638, 0.3381, 0.6566], ["O", 0.4497, 0.8904, 0.7078], ["Zn", 0.7687, 0.3424, 0.7802], ["O", 0.4867, 0.0194, 0.9623], ["Al", 0.685, 0.0367, 0.8485], ["Al", 0.6966, 0.2853, 0.8506], ["Zn", 0.9633, 0.8019, 0.636], ["Zn", 0.4583, 0.4237, 0.6955], ["Zn", 0.8334, 0.9094, 0.8401], ["Al", 0.6234, 0.9871, 0.6964], ["O", 0.4254, 0.1151, 0.9104], ["O", 0.8035, 0.2035, 0.8647], ["O", 0.8492, 0.6315, 0.7777], ["O", 0.3458, 0.8396, 0.6525], ["Al", 0.1639, 0.0028, 0.9494], ["O", 0.8323, 0.7559, 0.7232], ["Zn", 0.3032, 0.9012, 0.7247], ["Zn", 0.7987, 0.0743, 0.8979], ["Zn", 0.5296, 0.1841, 0.6917], ["O", 0.1484, 0.3385, 0.9604]]}, "definitions": "The barrier for holes is the channel's valence edge less the insulator's, and that for electrons is the insulator's conduction edge less the channel's. By our own rule, the glass's valence edge passes over one filled level for every 20 anions, which in oxides usually puts it 0.2 to 0.7 eV under the highest, and with nitrogen can put it further. Its conduction edge passes over up to as many empty levels that are spread over fewer than ten atoms.", "run_times": ["r²SCAN and HSE06 on the channel's crystal (4 atoms): 11 s on 16 vCPUs (Intel Xeon).", "melt, quench and vibrations of the glass with PET-MAD, 6 runs (135 atoms): 1,698 to 4,208 s each on 4 vCPUs (AMD EPYC, Intel Xeon).", "r²SCAN relaxation of the glass in the DFT code, 6 runs (135 atoms): 118 to 865 s each on 16 vCPUs (AMD EPYC, Intel Xeon).", "levels of the glass in the DFT code, once with HSE06 and twice with dielectric-dependent PBE0, 6 runs (135 atoms): 339 to 530 s each on 16 vCPUs (AMD EPYC).", "melt and quench of the insulator on the channel with PET-MAD, 10 runs (312 atoms): 685 to 1,460 s each on 16 vCPUs (AMD EPYC, Intel Xeon).", "r²SCAN relaxation of the stack in the DFT code, 10 runs (402 atoms): 312 to 568 s each on 16 vCPUs (AMD EPYC, Intel Xeon)."]}